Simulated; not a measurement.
{"fragment": "CHOH", "formula": "CH2O", "covered_by": "O*, 12 in the cell, or 10.7 a nm²", "face": "Mo(110)", "about": "Part of a network of reactions for the thermal atomic layer deposition of Mo on itself. The slab was cut from the crystal at rev-vdW-DF2's lattice (a = 3.149 Å), and is 6.7 Å thick, with its lowest 50% of atoms held. In rev-vdW-DF2's tests of this slab with Cl, CO and an adatom, a finer k-mesh than the energies' moved an energy of adsorption by up to 0.03 eV (1.5%), a wider cell (where the site was the same) by 0.02 eV (0.8%), and more held layers by 0.02 eV (0.9%), where the percentages are of those energies' mean size. ", "method": "Plane-wave PAW DFT in our DFT code. rev-vdW-DF2 made the structures and vibrations, from starts that learned potentials proposed, and r²SCAN+rVV10, optB88-vdW and RPBE are single points on those structures. optB88-vdW is close kin to rev-vdW-DF2, so their agreement shows little. RPBE has no dispersion, so it binds large fragments too weakly, to the slab and to each other. A star marks what is adsorbed. Energies are electronic, with no zero-point energy unless they say so. PET-MAD ran with D3 dispersion. The slab is Mo64, with its lowest 32 atoms held, in a cell of 1.12 nm² by 22.5 Å, with a dipole correction. Its k-mesh is 2×2 shifted for structures and 3×3 for energies, which are extrapolated from a Gaussian smearing of 0.2 eV. Each energy had a search for lower electronic states. rev-vdW-DF2's also tested for a magnet, and the other methods have spin only where it found one. In a bond or a structure the slab's atoms are marked (s) and the layer's (l), and z is from the slab's highest atom under the layer alone. Atoms count as bonded within 1.22 times the sum of their covalent radii plus 0.1 Å, and hollows of different stacking aren't told apart. Wavenumbers are with the slab held still, so by the reduced mass the stretch of a bond to one of its atoms is too low, by up to about half where that atom is much the lighter. The layer is held still too, so the stretch of a heavy atom's bond to one of its light atoms can be several times too low. The layer's copies are spectators, and whatever the equation names is added to them. Every structure has that same count, which stay whole on the slab but are arranged anew, and its energy is taken against the layer alone, as its own search arranged it, which needn't be the lowest way. What is added can squeeze the spectators into the rest of a small cell, which can cost more than on a wide face at this coverage. Only a metal atom that is added, bare or in a complex, may bond to spectators, and not if one of its ligands is their like. Any other bond to one counts as another species, and so as another step. Whether such a layer would form, or last at a process's temperature, isn't tested here.", "the_layer_alone_in_rev-vdW-DF2": {"copies_by_their_bonds": {"O to 3 Mo": 11, "O to 4 Mo": 1}}, "known_errors": ["Against 9 binding energies of H, O and small molecules on Ru, Rh and Ir, derived from measurements, the mean absolute error was 0.33 eV (29% of the mean size) in rev-vdW-DF2, 0.49 (43%) in r²SCAN+rVV10, 0.33 (29%) in optB88-vdW and 0.29 (25%) in RPBE. In rev-vdW-DF2, all of them were too strong. RPBE's error is mostly that of NH₃ and two alkanes, which it binds too weakly or not at all. In rev-vdW-DF2, 7 differences between them of over 0.2 eV (0.61 on average) were 25% off, and 100% had the right sign. So rev-vdW-DF2 missed our pass mark (0.2 eV and 25%, with differences under 50% off and 85% right in sign). Trends between faces are barely tested. No measured case had a halogen, a precursor or a large ligand, or was on Mo or a compound.", "That check is of clean faces. Among spectators only two values were checked, water's binding among O on Ru and CO's barrier to burning among O on Rh (with 0.44 of a layer, against the measured 0.5), and the mean absolute error was 0.18 eV (20% of the mean size) in rev-vdW-DF2, 0.33 (37%) in r²SCAN+rVV10, 0.18 (21%) in optB88-vdW and 0.27 (30%) in RPBE. These are too few for a pass.", "A lower arrangement may exist. A fragment that is no step's reactant has seldom had such a start.", "Of 161 random states and tops on covered faces, a search twice as long from another seed found one lower by over 0.1 eV for 29 (18%), by 1.12 eV at most, and only a higher one for 25. It found one for 1 of the 2 that had none.", "In 14 random cases with no spin in the narrower cells, VASP's r²SCAN+rVV10 gave the saddles' heights over their two ends within 0.008 eV of this program's on average (1.0% of their mean size), and 0.04 eV at worst."], "search": "The learned potential PET-MAD relaxed 72 starts, and then 32 changes to the lowest. Some were set aside, as it bonded to a spectator (9 starts). Another learned potential relaxed the lowest again. DFT relaxed 5 of the proposed structures.", "reaction": "CH4(g) + H2O(g) → CHOH* + 2 H2(g)", "its_energy_eV": {"covered": {"rev-vdW-DF2": 1.18, "r²SCAN+rVV10": 1.2, "optB88-vdW": 1.2, "RPBE": 2.14, "range": "0.96 eV, 67% of their mean size (0.02 eV without RPBE)", "signs": "agree"}, "clean": {"rev-vdW-DF2": 0.97, "r²SCAN+rVV10": 1.02, "optB88-vdW": 0.99, "RPBE": 1.75}}, "rise_from_the_clean_face_eV": {"rev-vdW-DF2": 0.21, "r²SCAN+rVV10": 0.18, "optB88-vdW": 0.2, "RPBE": 0.39, "range": "0.21 eV, 86% of their mean size (0.03 eV without RPBE)", "signs": "agree"}, "in_rev-vdW-DF2": {"bonded": "C to 3 Mo; O to 2 Mo", "bonded_on_the_clean_face": "C to 3 Mo; H to 1 Mo; O to 1 Mo", "bonds_to_the_slab_Å": {"C1–Mo(s)": [2.15, 2.21, 2.57], "O3–Mo(s)": [2.23, 2.25]}, "own_bonds_Å": {"C1–H2": 1.1, "C1–O3": 1.51, "O3–H4": 0.99}, "bader_charge_e": -0.66, "bader_charges_e": {"C1": -0.28, "H2": 0.08, "O3": -1.07, "H4": 0.61}, "work_function_eV": {"the_layer_alone": 5.94, "with_it": 5.53}, "wavenumbers_cm-1": "201 268 324 332 486 508 640 690 1014 1218 2992 3444", "to_the_nearest_spectators_Å": ["O3–O(l) 2.57", "O3–O(l) 2.76", "O3–O(l) 2.99"], "structure_Å": "C1 0.00 0.00 1.41; H2 0.23 -0.40 2.41; O3 -0.61 1.37 1.61; H4 -0.40 1.88 2.43; Mo(s) -1.28 -0.75 -0.14; Mo(s) 1.41 -0.54 -0.20; Mo(s) 0.65 1.96 -0.13; Mo(s) -2.10 1.93 0.02; O(l) -1.79 3.60 1.13; O(l) 1.00 3.55 1.11; O(l) -3.52 0.93 1.11"}, "doubts": ["Some of these results are doubtful; see the notes after them."], "notes_on_the_results": {"doubts": ["In rev-vdW-DF2 1 of 5 starts of CHOH* on the clean face didn't stay as they were. The lowest of those became COH* + H*, 0.67 eV below the given state, which may be short-lived."]}, "run_times": ["a search for a fragment's layers with the learned potential PET-MAD (89 atoms): 1,288 s on 16 vCPUs (AMD EPYC).", "anneals by molecular dynamics, and relaxations with a learned potential, and not DFT (76 atoms): 125 s on one shared H100.", "relaxations with a learned potential, and not DFT, 2 runs (76 to 80 atoms): 2 s each on one shared H100.", "rev-vdW-DF2 relaxation of a slab in our DFT code, 10 runs (76 to 80 atoms): 40 to 925 s each on 16 vCPUs (AMD EPYC, Intel Xeon).", "rev-vdW-DF2 single point on a slab in our DFT code, with a search for lower electronic states, 3 runs (76 to 80 atoms): 17 to 906 s each on 16 vCPUs (AMD EPYC).", "a search for a fragment's poses with the learned potential PET-MAD (68 atoms): 107 s on 16 vCPUs (AMD EPYC).", "a search for a fragment's poses among spectators with the learned potential PET-MAD (80 atoms): 277 s on 16 vCPUs (AMD EPYC).", "r²SCAN+rVV10 single point on a slab in our DFT code, with a search for lower electronic states, 2 runs (76 to 80 atoms): 117 to 131 s each on 16 vCPUs (AMD EPYC).", "optB88-vdW single point on a slab in our DFT code, with a search for lower electronic states, 2 runs (76 to 80 atoms): 35 to 54 s each on 16 vCPUs (AMD EPYC).", "RPBE single point on a slab in our DFT code, with a search for lower electronic states, 2 runs (76 to 80 atoms): 31 to 56 s each on 16 vCPUs (AMD EPYC).", "rev-vdW-DF2 force constants of an adsorbate by finite differences in our DFT code (80 atoms): 715 s on 16 vCPUs (Intel Xeon)."]}